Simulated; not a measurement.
{"formula": "PtTi2Se6", "space_group": "C2/m", "property": "orbital make-up of the electronic states", "method": {"name": "r²SCAN+rVV10, with Löwdin's projections of the states", "program": "our DFT code", "known_error": "In our tests on 61 crystals, our DFT code and VASP agreed within 0.05 eV on a centre and 1 point on a share nine times in ten, but another choice of orbitals often changes a share by 10 to 60% of itself, and typically moves a centre by 0.1 eV, or by 0.3 for an early metal's d and 0.7 for a metal's p."}, "notes": ["Our DFT code projects the states on free atoms' orbitals, made orthogonal by Löwdin's method, and our own script averages over energy, so counts and shares are approximate.", "A shell's centre is the mean energy of the middle 80% of its filled states, over all its element's atoms, and its marks are the means around their 10% and 90% points. Its count includes its share of the bonds, so a formally empty shell has one too.", "Energies are from the Fermi level, and states are counted down to −12 eV, or −17 for Ti 3d and Se 4p. A shell may have gaps between its marks, so its centre is a mean and needn't be a level. Weight in a distant band can pull a mark far out, and the centre too.", "Densities of states are of both spins, and are converged to about 5%, except beside narrow peaks and in dips. Those at the Fermi level are averaged over about 0.1 eV, so beside a steep edge they take in its tail.", "The rest of the states lies in shells that aren't named, such as most elements' outer s, or in no orbital, as between the atoms. Most metals' empty p shells aren't projected on, so their neighbours' counts and shares take in part of that weight.", "These states are calculated without spin–orbit coupling, which would split Pt 5d and Se 4p."], "caution": "The crystal's structure or ground state is in some doubt; see the notes after the results.", "structure": {"cell": {"a": 15.911, "b": 3.608, "c": 7.442, "beta": 107.48}, "sites": [["Pt", "2a", 0, 0, 0], ["Ti", "4i", 0.3313, 0, 0.6705], ["Se", "4i", 0.1663, 0, 0.0839], ["Se", "4i", 0.1642, 0, 0.5714], ["Se", "4i", 0.4995, 0, 0.7646]], "relaxed_in": "r²SCAN+rVV10", "starting_structure": "a calculated one from the Alexandria database"}, "values": {"filled_shells": {"Pt 5d": {"electrons_per_atom": 8.4, "centre_eV": -4.42, "lower_mark_eV": -5.9, "upper_mark_eV": -1.9}, "Ti 3d": {"electrons_per_atom": 2.6, "centre_eV": -3.07, "lower_mark_eV": null, "upper_mark_eV": -1.4}, "Se 4p": {"electrons_per_atom": 4.4, "centre_eV": -3.18, "lower_mark_eV": -5.6, "upper_mark_eV": -1.2}}, "states_at_the_fermi_level_per_eV_per_atom": 0.05, "mean_states_per_eV_per_atom_in_ranges_from_the_fermi_level": {"−1.5 to 0 eV": 0.38, "−0.3 to 0 eV": 0.069, "0 to 0.3 eV": 0.2, "0 to 1.5 eV": 0.9}, "shares_at_the_fermi_level_percent": {"Ti 3d": 56, "Se 4p": 40, "Pt 5d": 1, "the rest": 4}, "states_at_the_fermi_level_per_eV_per_atom_of_its_element": {"Pt 5d": 0.005, "Ti 3d": 0.12, "Se 4p": 0.029}}, "ground_state": {"method": "r²SCAN+rVV10", "program": "our DFT code", "energy_above_hull_meV_per_atom": 48, "magnetic_order": "none"}, "notes_on_the_results": {"notes": ["Part of Ti 3d lies far down, among the s bands, which pull its lower mark down to −7.4 eV, so that isn't given as a value.", "Within 1.5 eV of the Fermi level the density of states, per eV and atom and averaged over about 0.1 eV, is highest (1.61) at +1.45 eV. Within 1.5 eV of the Fermi level it is lowest (0.042) at −0.05 eV.", "The remaining notes are on the crystal's structure and ground state.", "The ground state's bands, in r²SCAN+rVV10, touch or overlap only slightly, and that functional can close a real gap."]}, "run_times": {"this_property": ["Our DFT code, r²SCAN+rVV10 single point with density of states (9 atoms, 500 k-points, 3,610-point k-mesh for the density of states): 72 s on 16 vCPUs (AMD EPYC)."]}}